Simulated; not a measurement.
{"formula": "RhIn6Ge2", "space_group": "P-62m", "property": "optical response and colour of a metal", "method": {"name": "r²SCAN", "program": "dft", "known_error": "In our tests on 21 metals, its reflectance near 633 nm missed the measured one by 4 percentage points in the median, but by 19 to 28 in copper, TiN and AuAl₂, and in an earlier test by 38 in VN."}, "notes": ["The spectrum is that of independent particles, without local fields or spin–orbit coupling. The free electrons' damping isn't calculated, but taken as 0.1 eV. The transitions between bands are smeared by 0.1 eV, and their lifetimes, which would smooth peaks and dips, are left out.", "A reflectance is a flat surface's at normal incidence, and the colour is that of its mirror reflection in daylight. They and ε are means over polarisations. The film is free-standing and has that mean ε, and the sunlight is AM1.5G. The sphere is far smaller than the wavelength, and a value for a range is a mean over photon energy.", "The lowest plasmon is taken as the first energy at which ε₁ rises through zero with an ε₂ under 2, or under 5 if that zero is sharp. The strongest peak of energy loss can lie far higher. Over 8 eV ε₁ often grazes zero, so the plasmon can be many eV wide, and another zero could have counted. Its energy hasn't been tested against measurement."], "structure": {"cell": {"a": 7.425, "c": 4.153}, "sites": [["Rh", "1a", 0, 0, 0], ["In", "3f", 0.3793, 0, 0], ["In", "3g", 0.748, 0, 0.5], ["Ge", "2d", "1/3", "2/3", 0.5]], "relaxed_in": "r²SCAN", "starting_structure": "a calculated one from the Alexandria database"}, "values": {"unscreened_plasma_energy_of_free_electrons_eV": 4.99, "least_unscreened_plasma_energy_over_polarisations_eV": 4.42, "polarisation_of_plasmon_and_onset": "along c", "lowest_plasmon_eV": 12.69, "interband_onset_eV": null, "reflectance_percent": {"450 nm": 73, "550 nm": 72, "633 nm": 71, "650 nm": 72}, "permittivity_at_633_nm": {"ε1": -18, "ε2": 34}, "interband_ε2": {"0.5 eV": 98, "0.75 eV": 75, "1 eV": 68, "1.25 eV": 59, "1.5 eV": 47, "2 eV": 32, "3 eV": 15, "5 eV": 4.3}, "plasmonic_quality_−ε1/ε2_at_633_nm": 0.54, "colour_CIELAB": {"L*": 88, "a*": 0, "b*": -1, "C*": 1}, "sunlight_absorbed_by_an_opaque_piece_percent": 27, "daylight_through_a_10_nm_film_percent": 12, "width_of_hyperbolic_range_eV": 0.0, "absorption_of_a_small_sphere_in_water_um2_per_um3": {"400 to 700 nm": 9.0, "700 to 1350 nm": 2.5}, "mean_interband_ε2_from_800_to_2500_nm": 66}, "ground_state": {"method": "r²SCAN", "program": "dft", "energy_above_hull_meV_per_atom": 103, "magnetic_order": "none"}, "notes_on_the_results": {"notes": ["The free electrons' plasma energy is 4.99 eV (4.4 across c and 6.0 along c). The plasmon is given for light polarised along c, where the crystal conducts best. With the transitions between bands, the lowest plasmon lies at 12.69 eV, where that polarisation's ε₁ rises through zero and ε₂, with the free electrons' part, is 0.32.", "For light polarised along c, the ε₂ of the transitions between bands is already over 1 at 0.3 eV, the lowest energy that is looked at, so no onset is given. A clear window, in which it stays under 1 just above the plasmon, is looked for only where the plasmon lies under 5 eV.", "At 633 nm, depending on the polarisation, it reflects 74% across c and 66% along c, a contrast of 8 points.", "The absorption of a small sphere of it in water has no strong, clear peak between 0.5 and 5 eV, but rises to 81 μm² per μm³ by 5 eV. The sphere's plasmon needs ε₁ near −3.5 and a small ε₂.", "From 0.65 eV to 1.06 eV, ε₁ is negative for one polarisation and positive for another. But to count as hyperbolic it has to be larger in size than ε₂ in both, and no such range is 0.05 eV wide. Within that stretch it comes nearest at 0.76 eV, where ε is 7.9 + 83i across c and −72 + 74i along c."]}, "run_times": {"this_property": ["r²SCAN single point with independent-particle optics (9 atoms, 396 k-points, 125 bands, k·p interpolation between the k-points): 63 s on 4 vCPUs (AMD EPYC)."]}}